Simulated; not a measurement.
{"case": "Cd in place of Al, Ga or In at the interface of In₀.₅Al₀.₅P on In₀.₅Ga₀.₅P(001)", "method": "The results below are calculated by density functional theory, and not measured. Each follows the name of its functional. The learned potential PET-MAD relaxed 144 starting structures. From its lowest and displacements of the best, r²SCAN in our DFT code (PAW, 500 eV, Gaussian smearing of 0.1 eV) relaxed 23 to 0.02 eV/Å on a shifted 3×3 k-mesh, and gave the listed sites' values on 7×7. The cell keeps the clean superlattice's size. HSE06, also in our DFT code, ran on the whole cell at r²SCAN's structures. Its value is its difference from r²SCAN on 3×3, added to r²SCAN's. Taking that on 2×2 instead moves the energies and shifts that are given by up to 0.01 eV. Band edges are the bulk crystal's in the same functional, placed in the cell by the potential at its atoms. For the lower density, only each region's lowest site, and any undistorted rival of a distorted one, were relaxed again by r²SCAN in a wider cell, with spin where they had it and values on 4×4. The meshes leave a change of under about 0.03 eV between the densities unresolved. A site has spin only where a moment is given. Nothing has spin–orbit coupling.", "check_against_measurements": "Eight partition energies, of B, P and As between Si or Ge and SiGe and of Be and Zn at junctions on GaAs and InP, were compared with values worked out from measured concentrations, after scaling to the measured alloy where that differed. r²SCAN had the preferred side right in all eight and missed them by 0.05 eV (root mean square), and HSE06 by 0.07 eV, against 0.12 eV for guessing no preference. Arsenic was tested only against Ge, and the values on Si are means over two ordered alloys, of which that with 25% Ge gave P no preference. No measurement tested the segregation energies to the interface itself, the shifts, the offsets, any interstitial, any other dopant or host, or any other sort of junction.", "numerical_checks": "In 13 cases at such junctions, r²SCAN single points in VASP came within 0.02 eV of our DFT code's for one segregation energy each and any shift, and a finer k-mesh moved those by up to 0.02 eV. A longer search found no lower site for that energy. In eight more, with Li, Na, Cu, Br, Tl, Pb, Sc and Cd, r²SCAN in VASP came within 0.03 eV.", "limits": "This is one ordered interface at 0 K, with one dopant atom in each cell. It has no steps, dislocations, vacancies, clusters or second phases, which can dominate a real sample, and nothing tests whether so much of the dopant would dissolve.", "interface": "Calculated figures here are r²SCAN's, unless another method is named. The cell is a coherent (001) superlattice of 28 Å of In₀.₅Ga₀.₅P and 28 Å of In₀.₅Al₀.₅P, in the zinc-blende structure, at r²SCAN's lattice constant of In₀.₅Ga₀.₅P (a = 5.679 Å). The In₀.₅Al₀.₅P is compressed by 0.1% in the plane. The In₀.₅Ga₀.₅P is an ordered stand-in for the random alloy, in which every P has two In and two Ga neighbours. Its cations have the CuAu order, along an axis in the interface's plane. The In₀.₅Al₀.₅P is an ordered stand-in for the random alloy, in which every P has two In and two Al neighbours. Its cations have the CuAu order, along an axis in the interface's plane. The two crystals share a plane of P at each interface, which is counted with the crystal below it. The atoms and the period were relaxed in r²SCAN from the ideal lattice's sites. No intermixed or stepped interface was tried, and there are no dislocations.", "definitions": "The segregation energy is that of the cell with Cd on the lowest site found at the interface, less that with it on the lowest found in one side's interior, both in place of Al, Ga or In. It is negative where the dopant prefers the interface, which reaches from about 4.5 Å under the boundary to 3.6 Å over it. The boundary is the height at which In₀.₅Ga₀.₅P, below, meets In₀.₅Al₀.₅P. The energies in sites count from that lowest site at the interface. Every cell is neutral and has one dopant, so in an interior too the dopants form a sheet. Its carriers can pass to the other side, 1 to 2 nm away, so that reference isn't a bulk crystal's at a set Fermi level. The shift is the rise that the dopant gives to the bands of In₀.₅Al₀.₅P against those of In₀.₅Ga₀.₅P, from the electrostatic potential at each side's deep atoms, followed along its slope to the boundary. Only one of the cell's two interfaces is doped. An offset is the edge of In₀.₅Al₀.₅P less that of In₀.₅Ga₀.₅P. Sites that replace different atoms are compared at the chemical potentials that the crystals InP, GaP and AlP set. It wasn't tried in place of P or as an interstitial, where it may lie lower.", "dopant_density_in_1e14_per_cm2": 1.55, "segregation_energy_eV": {"from the interior of In₀.₅Ga₀.₅P": {"r2SCAN": 0.03, "HSE06": 0.02}, "from the interior of In₀.₅Al₀.₅P": {"r2SCAN": -0.11, "HSE06": -0.1}}, "band_offset_shift_eV": {"r2SCAN": null, "HSE06": null}, "lowest_site_at_the_interface": {"relaxed_in": "r2SCAN", "place": "the fourth atomic layer of In₀.₅Ga₀.₅P", "sort": "in place of Ga", "height_over_the_boundary_A": -4.3, "neighbours": "4 P at 2.54 Å", "replaces_atom": 67}, "partition_energy_eV": {"inside In₀.₅Al₀.₅P less inside In₀.₅Ga₀.₅P": {"r2SCAN": 0.14, "HSE06": 0.12}}, "band_offsets_eV": {"r2SCAN": {"clean": {"valence": -0.23, "conduction": 0.32}}, "HSE06": {"clean": {"valence": -0.23, "conduction": 0.28}}}, "at_a_lower_density_in_r2SCAN": {"dopant_density_in_1e14_per_cm2": 0.78, "segregation_energy_eV": {"from the interior of In₀.₅Ga₀.₅P": 0.04, "from the interior of In₀.₅Al₀.₅P": -0.14}, "band_offset_shift_eV": null, "neighbours_at_the_interface": "4 P at 2.54 to 2.55 Å"}, "sites": [{"relaxed_in": "r2SCAN", "place": "the interior of In₀.₅Ga₀.₅P", "sort": "in place of In", "height_over_the_boundary_A": -15.6, "neighbours": "4 P at 2.52 Å", "replaces_atom": 33, "counts_as_the_interface": false, "energy_eV": {"r2SCAN": 0.12}}, {"relaxed_in": "r2SCAN", "place": "the interior of In₀.₅Ga₀.₅P", "sort": "in place of Ga", "height_over_the_boundary_A": -15.6, "neighbours": "4 P at 2.54 Å", "replaces_atom": 35, "counts_as_the_interface": false, "energy_eV": {"r2SCAN": -0.03, "HSE06": -0.02}}, {"relaxed_in": "r2SCAN", "place": "the eighth atomic layer of In₀.₅Ga₀.₅P", "sort": "in place of Ga", "height_over_the_boundary_A": -9.9, "neighbours": "4 P at 2.54 Å", "replaces_atom": 51, "counts_as_the_interface": false, "energy_eV": {"r2SCAN": -0.03}}, {"relaxed_in": "r2SCAN", "place": "the fourth atomic layer of In₀.₅Ga₀.₅P", "sort": "in place of Ga", "height_over_the_boundary_A": -4.3, "neighbours": "4 P at 2.54 Å", "replaces_atom": 67, "counts_as_the_interface": true, "energy_eV": {"r2SCAN": 0.0, "HSE06": 0.0}, "band_offset_shift_eV": {"r2SCAN": null, "HSE06": null}}, {"relaxed_in": "r2SCAN", "place": "the fourth atomic layer of In₀.₅Ga₀.₅P", "sort": "in place of In", "height_over_the_boundary_A": -4.3, "neighbours": "4 P at 2.52 to 2.53 Å", "replaces_atom": 65, "counts_as_the_interface": true, "energy_eV": {"r2SCAN": 0.14}, "band_offset_shift_eV": {"r2SCAN": null}}, {"relaxed_in": "r2SCAN", "place": "the second atomic layer of In₀.₅Ga₀.₅P", "sort": "in place of Ga", "height_over_the_boundary_A": -1.4, "neighbours": "4 P at 2.53 to 2.55 Å", "replaces_atom": 75, "counts_as_the_interface": true, "energy_eV": {"r2SCAN": 0.01, "HSE06": 0.01}, "band_offset_shift_eV": {"r2SCAN": null, "HSE06": null}}, {"relaxed_in": "r2SCAN", "place": "the first atomic layer of In₀.₅Al₀.₅P", "sort": "in place of Al", "height_over_the_boundary_A": 1.4, "neighbours": "4 P at 2.54 to 2.55 Å", "replaces_atom": 83, "counts_as_the_interface": true, "energy_eV": {"r2SCAN": 0.06}, "band_offset_shift_eV": {"r2SCAN": null}}, {"relaxed_in": "r2SCAN", "place": "the interior of In₀.₅Al₀.₅P", "sort": "in place of In", "height_over_the_boundary_A": 12.8, "neighbours": "4 P at 2.54 Å", "replaces_atom": 113, "counts_as_the_interface": false, "energy_eV": {"r2SCAN": 0.23}}, {"relaxed_in": "r2SCAN", "place": "the interior of In₀.₅Al₀.₅P", "sort": "in place of Al", "height_over_the_boundary_A": 12.8, "neighbours": "4 P at 2.55 Å", "replaces_atom": 115, "counts_as_the_interface": false, "energy_eV": {"r2SCAN": 0.11, "HSE06": 0.1}}], "change_in_an_electrons_potential_energy": {"about": "In r²SCAN, with the dopant on that lowest site: the median over the other atoms in slices of 4 Å, against the deep atoms of In₀.₅Ga₀.₅P.", "height_over_the_boundary_A": [-26, -22, -18, -14, -10, -6, -1, 2, 6, 10, 14, 18, 22, 26, 28], "eV": [-0.02, -0.03, -0.02, -0.01, 0.03, 0.13, 0.15, 0.1, 0.08, 0.06, 0.04, 0.02, 0.01, -0.01, -0.01]}, "why_null": ["For r²SCAN's shift, HSE06's shift, the lower density's shift and a shift in sites: the doped cell has a partly filled band or bent bands, so that the shift depends on where it's read."], "structures": {"about": "Cartesian positions in Å, both relaxed in r²SCAN. The doped one has the lowest site at the interface, and began from PET-MAD's relaxed structure. Atoms count from 1.", "cell": [[8.032, 0.0, 0.0], [0.0, 8.032, 0.0], [0.0, 0.0, 56.7948]], "boundary_z": 27.65, "clean": ["In 0.000 -0.001 0.709", "In 4.016 4.017 0.709", "Ga 4.015 0.001 0.718", "Ga 0.000 4.015 0.718", "P 2.092 -0.088 2.131", "P 6.108 3.928 2.131", "P 5.939 0.087 2.131", "P 1.923 4.103 2.131", "In 2.006 2.008 3.546", "In 6.024 6.024 3.546", "Ga 2.008 6.024 3.549", "Ga 6.022 2.008 3.549", "P 4.099 1.923 4.965", "P 0.085 5.938 4.965", "P 3.931 6.111 4.965", "P -0.088 2.094 4.965", "In -0.001 0.000 6.382", "In 4.013 4.017 6.383", "Ga 4.015 0.001 6.382", "Ga -0.002 4.016 6.383", "P 2.093 -0.084 7.800", "P 6.108 3.932 7.800", "P 5.936 0.088 7.800", "P 1.920 4.103 7.800", "In 2.003 2.009 9.218", "In 6.021 6.026 9.218", "Ga 2.006 6.026 9.217", "Ga 6.019 2.010 9.217", "P 4.098 1.927 10.635", "P 0.083 5.941 10.635", "P 3.927 6.114 10.635", "P -0.090 2.097 10.635", "In -0.005 0.003 12.053", "In 4.010 4.020 12.053", "Ga 4.011 0.005 12.052", "Ga -0.005 4.019 12.052", "P 2.089 -0.079 13.470", "P 6.104 3.936 13.470", "P 5.933 0.092 13.470", "P 1.916 4.108 13.471", "In 2.001 2.014 14.888", "In 6.017 6.030 14.887", "Ga 2.002 6.031 14.888", "Ga 6.017 2.014 14.887", "P 4.095 1.931 16.305", "P 0.079 5.945 16.305", "P 3.924 6.118 16.305", "P -0.093 2.101 16.305", "In -0.006 0.007 17.723", "In 4.009 4.025 17.724", "Ga 4.009 0.009 17.723", "Ga -0.008 4.023 17.723", "P 2.088 -0.077 19.141", "P 6.103 3.939 19.141", "P 5.931 0.095 19.140", "P 1.914 4.110 19.140", "In 2.003 2.016 20.559", "In 6.019 6.033 20.559", "Ga 2.002 6.032 20.558", "Ga 6.018 2.016 20.558", "P 4.097 1.931 21.976", "P 0.081 5.945 21.976", "P 3.924 6.117 21.976", "P -0.092 2.100 21.976", "In -0.002 0.006 23.395", "In 4.012 4.024 23.395", "Ga 4.012 0.008 23.391", "Ga -0.005 4.022 23.392", "P 2.093 -0.081 24.811", "P 6.108 3.936 24.811", "P 5.933 0.088 24.809", "P 1.916 4.102 24.810", "In 2.009 2.010 26.233", "In 6.024 6.029 26.233", "Ga 2.007 6.026 26.224", "Ga 6.024 2.011 26.223", "P 4.107 1.921 27.649", "P 0.090 5.936 27.649", "P 3.925 6.110 27.648", "P -0.090 2.093 27.648", "In 0.003 -0.001 29.070", "In 4.018 4.015 29.071", "Al 4.018 -0.002 29.066", "Al 0.001 4.014 29.065", "P 2.102 -0.095 30.490", "P 6.117 3.923 30.490", "P 5.936 0.083 30.490", "P 1.918 4.098 30.490", "In 2.013 2.001 31.914", "In 6.028 6.019 31.915", "Al 2.011 6.017 31.911", "Al 6.028 2.003 31.911", "P 4.112 1.911 33.335", "P 0.095 5.926 33.335", "P 3.929 6.106 33.335", "P -0.086 2.091 33.335", "In 0.005 -0.007 34.757", "In 4.020 4.008 34.758", "Al 4.022 -0.008 34.756", "Al 0.004 4.008 34.757", "P 2.104 -0.099 36.179", "P 6.119 3.917 36.179", "P 5.939 0.081 36.179", "P 1.922 4.098 36.180", "In 2.014 1.999 37.602", "In 6.029 6.015 37.602", "Al 2.014 6.016 37.601", "Al 6.029 1.999 37.601", "P 4.112 1.910 39.024", "P 0.096 5.926 39.024", "P 3.931 6.107 39.024", "P -0.085 2.091 39.024", "In 0.004 -0.007 40.446", "In 4.019 4.009 40.446", "Al 4.021 -0.008 40.447", "Al 0.003 4.009 40.446", "P 2.103 -0.096 41.868", "P 6.117 3.920 41.868", "P 5.938 0.085 41.869", "P 1.921 4.101 41.868", "In 2.010 2.003 43.290", "In 6.026 6.019 43.291", "Al 2.010 6.019 43.290", "Al 6.027 2.003 43.291", "P 4.109 1.914 44.712", "P 0.092 5.930 44.712", "P 3.928 6.111 44.713", "P -0.088 2.096 44.714", "In 0.000 -0.004 46.135", "In 4.015 4.013 46.134", "Al 4.017 -0.002 46.135", "Al 0.000 4.014 46.135", "P 2.098 -0.090 47.557", "P 6.114 3.926 47.557", "P 5.935 0.091 47.558", "P 1.918 4.107 47.557", "In 2.007 2.008 48.979", "In 6.024 6.025 48.979", "Al 2.008 6.024 48.980", "Al 6.024 2.009 48.980", "P 4.106 1.918 50.401", "P 0.090 5.934 50.402", "P 3.926 6.117 50.402", "P -0.091 2.101 50.402", "In 0.000 0.001 51.822", "In 4.015 4.017 51.822", "Al 4.016 0.002 51.826", "Al -0.001 4.018 51.826", "P 2.096 -0.091 53.247", "P 6.112 3.926 53.247", "P 5.935 0.094 53.246", "P 1.919 4.109 53.246", "In 2.008 2.009 54.666", "In 6.023 6.026 54.666", "Al 2.007 6.025 54.671", "Al 6.024 2.010 54.672", "P 4.102 1.918 56.089", "P 0.085 5.933 56.088", "P 3.929 6.115 56.088", "P -0.087 2.098 56.088"], "doped": ["In 0.002 0.001 0.724", "In 4.018 4.017 0.724", "Ga 4.018 0.001 0.733", "Ga 0.002 4.017 0.734", "P 2.094 -0.087 2.144", "P 6.109 3.929 2.145", "P 5.942 0.088 2.144", "P 1.926 4.104 2.145", "In 2.010 2.008 3.557", "In 6.025 6.025 3.556", "Ga 2.010 6.025 3.560", "Ga 6.025 2.008 3.560", "P 4.103 1.922 4.974", "P 0.087 5.939 4.973", "P 3.932 6.111 4.974", "P -0.084 2.095 4.973", "In 0.002 0.001 6.388", "In 4.018 4.017 6.388", "Ga 4.018 0.001 6.390", "Ga 0.002 4.017 6.386", "P 2.095 -0.085 7.804", "P 6.113 3.931 7.802", "P 5.941 0.087 7.804", "P 1.923 4.103 7.802", "In 2.008 2.010 9.218", "In 6.028 6.024 9.218", "Ga 2.008 6.024 9.218", "Ga 6.027 2.010 9.218", "P 4.104 1.926 10.630", "P 0.088 5.938 10.636", "P 3.932 6.108 10.630", "P -0.084 2.096 10.636", "In 0.002 0.001 12.051", "In 4.018 4.017 12.050", "Ga 4.018 0.001 12.039", "Ga 0.002 4.017 12.055", "P 2.102 -0.083 13.456", "P 6.109 3.931 13.467", "P 5.934 0.085 13.455", "P 1.927 4.103 13.467", "In 2.017 2.005 14.880", "In 6.019 6.029 14.880", "Ga 2.018 6.032 14.878", "Ga 6.018 2.002 14.877", "P 4.104 1.920 16.302", "P 0.092 5.956 16.273", "P 3.932 6.115 16.302", "P -0.087 2.079 16.273", "In 0.002 0.001 17.723", "In 4.019 4.017 17.724", "Ga 4.018 0.001 17.734", "Ga 0.002 4.017 17.655", "P 2.091 -0.091 19.143", "P 6.148 3.949 19.081", "P 5.946 0.094 19.143", "P 1.889 4.086 19.081", "In 2.020 2.024 20.551", "In 6.017 6.011 20.551", "Ga 1.980 5.979 20.528", "Ga 6.057 2.056 20.529", "P 4.144 2.020 21.881", "P 0.074 5.943 21.990", "P 3.893 6.015 21.881", "P -0.068 2.093 21.990", "In 0.003 0.002 23.442", "In 4.019 4.017 23.408", "Cd 4.019 0.001 23.418", "Ga 0.003 4.018 23.421", "P 2.006 -0.120 24.957", "P 6.113 3.950 24.851", "P 6.033 0.125 24.956", "P 1.925 4.086 24.850", "In 1.997 1.999 26.299", "In 6.041 6.037 26.299", "Ga 1.965 5.997 26.311", "Ga 6.074 2.039 26.311", "P 4.117 1.930 27.701", "P 0.077 5.906 27.761", "P 3.922 6.106 27.701", "P -0.070 2.130 27.762", "In 0.003 0.002 29.128", "In 4.019 4.018 29.127", "Al 4.019 0.002 29.112", "Al 0.003 4.018 29.191", "P 2.106 -0.087 30.549", "P 6.101 3.926 30.579", "P 5.932 0.091 30.550", "P 1.937 4.109 30.579", "In 2.016 2.002 31.979", "In 6.022 6.033 31.979", "Al 2.017 6.034 31.980", "Al 6.020 2.002 31.980", "P 4.109 1.914 33.407", "P 0.094 5.938 33.396", "P 3.929 6.122 33.407", "P -0.088 2.097 33.396", "In 0.003 0.002 34.818", "In 4.019 4.018 34.816", "Al 4.019 0.002 34.828", "Al 0.003 4.018 34.812", "P 2.098 -0.089 36.243", "P 6.118 3.927 36.236", "P 5.939 0.092 36.243", "P 1.919 4.108 36.236", "In 2.009 2.012 37.657", "In 6.028 6.024 37.657", "Al 2.009 6.024 37.658", "Al 6.028 2.011 37.658", "P 4.109 1.920 39.077", "P 0.093 5.934 39.079", "P 3.928 6.115 39.077", "P -0.088 2.101 39.079", "In 0.002 0.001 40.495", "In 4.018 4.017 40.496", "Al 4.018 0.001 40.495", "Al 0.002 4.017 40.498", "P 2.101 -0.089 41.916", "P 6.116 3.927 41.917", "P 5.936 0.092 41.916", "P 1.921 4.108 41.917", "In 2.010 2.009 43.334", "In 6.026 6.026 43.334", "Al 2.010 6.025 43.335", "Al 6.026 2.009 43.335", "P 4.108 1.918 44.755", "P 0.092 5.935 44.755", "P 3.928 6.116 44.755", "P -0.088 2.099 44.755", "In 0.002 0.001 46.173", "In 4.018 4.017 46.173", "Al 4.018 0.001 46.174", "Al 0.002 4.017 46.174", "P 2.100 -0.090 47.594", "P 6.116 3.926 47.594", "P 5.936 0.091 47.594", "P 1.920 4.107 47.594", "In 2.010 2.009 49.011", "In 6.026 6.025 49.011", "Al 2.010 6.025 49.013", "Al 6.026 2.009 49.013", "P 4.108 1.917 50.432", "P 0.092 5.933 50.432", "P 3.928 6.116 50.432", "P -0.088 2.100 50.432", "In 0.002 0.001 51.849", "In 4.018 4.017 51.849", "Al 4.018 0.001 51.852", "Al 0.002 4.017 51.852", "P 2.098 -0.091 53.271", "P 6.114 3.925 53.271", "P 5.937 0.092 53.271", "P 1.921 4.108 53.271", "In 2.010 2.009 54.686", "In 6.026 6.025 54.686", "Al 2.010 6.025 54.692", "Al 6.026 2.009 54.692", "P 4.104 1.918 56.107", "P 0.088 5.934 56.107", "P 3.932 6.115 56.107", "P -0.084 2.099 56.107"]}, "run_times": ["r²SCAN relaxation in our DFT code, 24 runs (160 atoms): 132 to 564 s each on 16 vCPUs (AMD EPYC, Intel Xeon).", "search of the dopant's sites with the learned potential PET-MAD (160 atoms): 316 s on 16 vCPUs (AMD EPYC).", "r²SCAN single point in our DFT code, 22 runs (2 to 160 atoms): 5 to 445 s each on 16 vCPUs (AMD EPYC, Intel Xeon).", "r²SCAN single point in our DFT code, 14 runs (160 to 320 atoms): 246 to 538 s each on 32 vCPUs (AMD EPYC, Intel Xeon).", "r²SCAN relaxation in our DFT code, 5 runs (160 to 320 atoms): 130 to 285 s each on 32 vCPUs (AMD EPYC).", "run in our DFT code that needed a larger machine (160 atoms): 516 s on 60 vCPUs (Intel Xeon).", "r²SCAN single point in our DFT code (160 atoms): 770 s on 60 vCPUs (Intel Xeon).", "HSE06 single point in our DFT code, 9 runs (160 atoms): 98 to 273 s each on 32 vCPUs (AMD EPYC).", "HSE06 single point in our DFT code, 3 runs (2 to 160 atoms): 8 to 191 s each on 16 vCPUs (AMD EPYC).", "r²SCAN band edges of a bulk crystal in our DFT code, 4 runs (8 atoms): 6 to 13 s each on 16 vCPUs (AMD EPYC).", "HSE06 band edges of a bulk crystal in our DFT code, 2 runs (8 atoms): 25 to 29 s each on 16 vCPUs (AMD EPYC)."]}